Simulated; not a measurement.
{"material": "TiAl(101) on B-ended AlB₂(10−14) (aluminium diboride structure)", "family": "metal films on ceramics with which they would react", "design": {"metal": "TiAl(101)", "substrate": "AlB2(10-14):B"}, "interface": "TiAl(101) on B-ended AlB₂(10−14) (aluminium diboride structure)", "metal_structure": "L1₀", "model": "A clean film on a clean face, at 0 K. It is strained to a common cell with at least six of its atoms to a layer, and never to a smaller one or a multiple of that, even where the two lattices match, so it usually meets the face at many different sites. The work of adhesion is the work to part them, or twice the metal's surface energy if that is less. The contact angle follows from it by the Young–Dupré equation.", "method": "r²SCAN+rVV10 with PAW at 450 eV, in the DFT code. The learned potential PET-MAD searched for the face's reconstruction and the film's placing, and DFT relaxed the lowest that it found, with the ceramic's lower half held and the film's outer layers rigid. There is no dipole correction. Each material's crystal and surface energy, and an insulator's band edges, were calculated once beforehand, and aren't among this design's timed runs.", "check_against_measurements": {"summary": "This method failed its check. On 45 pairs that would react, changes in the work of adhesion were 1.3 J/m² from those of liquid drops, mostly read at second hand, where 0.45 was allowed and predicting none gives 0.94. Under half of the large changes had the right sign. The drops' works were divided by 0.78, for temperature. A real drop lies on the products of its reaction, while this film lies on the unreacted crystal. The angle was not scored, and the height and any barrier are unchecked.", "properties": {}}, "warnings": ["This face's ending names its highest atoms, or an ionic crystal's highest cation, which needn't make up its whole outer plane.", "The film is perfectly ordered, and none of its elements is let gather at a face. Its contact angle is only formal."], "work_of_adhesion_J_per_m2": 3.5, "work_to_part_J_per_m2": 3.5, "work_to_part_before_sides_relax_J_per_m2": 4.49, "work_to_part_by_PET_MAD_J_per_m2": 3.29, "given_back_as_sides_relax_J_per_m2": {"film": 0.72, "ceramic": 0.27}, "contact_angle_degrees": 45, "metal_surface_energy_J_per_m2": 2.05, "ceramic_surface_energy_mean_of_both_faces_J_per_m2": 1.82, "first_layer_above_highest_ceramic_atom_angstrom": 1.38, "first_layer_to_nearest_ceramic_atom": {"Al–B": {"least_angstrom": 2.13, "mean_angstrom": 2.72, "film_atoms": 9, "film_atoms_near_the_least": 5, "near_means_within_angstrom": 0.35}, "Al–Al": {"least_angstrom": 2.52, "mean_angstrom": 3.06, "film_atoms": 9, "film_atoms_near_the_least": 3, "near_means_within_angstrom": 0.35}, "Ti–B": {"least_angstrom": 2.19, "mean_angstrom": 2.59, "film_atoms": 9, "film_atoms_near_the_least": 7, "near_means_within_angstrom": 0.35}, "Ti–Al": {"least_angstrom": 2.49, "mean_angstrom": 2.92, "film_atoms": 9, "film_atoms_near_the_least": 4, "near_means_within_angstrom": 0.35}}, "in_the_top_angstrom_of_a_cell_of_the_bare_face": "4 B and 2 Al", "area_angstrom2": 130.2, "film_principal_strains": [0.0653, -0.0193], "angle_as_laid_between_film_shortest_in_plane_bond_and_face_shortest_repeat_degrees": 61.2, "k_mesh": [4, 1, 1], "crystals": ["AlB₂ is indexed in P6/mmm, with a = 2.994 Å, c = 3.259 Å, as DFT relaxed it. It started from the Materials Project's entry mp-944, which PET-MAD relaxed first.", "TiAl is indexed in P4/mmm, with a = 2.806 Å, c = 4.057 Å, as DFT relaxed it. It started from the Materials Project's entry mp-1953, which PET-MAD relaxed first."], "structure_relaxed_by_PET_MAD": {"cell_angstrom": [[-2.888, -5.244, 0.0], [19.042, -10.488, 0.0], [0.0, 0.0, 27.63]], "elements": ["B", "B", "B", "B", "B", "B", "B", "B", "Al", "Al", "Al", "Al", "B", "B", "B", "B", "B", "B", "B", "B", "Al", "Al", "Al", "Al", "B", "B", "B", "B", "B", "B", "B", "B", "Al", "Al", "Al", "Al", "B", "B", "B", "B", "B", "B", "B", "B", "Al", "Al", "Al", "Al", "B", "B", "B", "B", "B", "B", "B", "B", "Al", "Al", "Al", "Al", "B", "B", "B", "B", "B", "B", "B", "B", "Al", "Al", "Al", "Al", "B", "B", "B", "B", "B", "B", "B", "B", "Al", "Al", "Al", "Al", "B", "B", "B", "B", "B", "B", "B", "B", "Al", "Al", "Al", "Al", "B", "B", "B", "B", "B", "B", "B", "B", "Al", "Al", "Al", "Al", "B", "B", "B", "B", "B", "B", "B", "B", "Al", "Al", "Al", "Al", "B", "B", "B", "B", "B", "B", "B", "B", "Al", "Al", "Al", "Al", "Ti", "Ti", "Ti", "Ti", "Ti", "Ti", "Ti", "Ti", "Ti", "Al", "Al", "Al", "Al", "Al", "Al", "Al", "Al", "Al", "Ti", "Ti", "Ti", "Ti", "Ti", "Ti", "Ti", "Ti", "Ti", "Al", "Al", "Al", "Al", "Al", "Al", "Al", "Al", "Al", "Ti", "Ti", "Ti", "Ti", "Ti", "Ti", "Ti", "Ti", "Ti", "Al", "Al", "Al", "Al", "Al", "Al", "Al", "Al", "Al", "Ti", "Ti", "Ti", "Ti", "Ti", "Ti", "Ti", "Ti", "Ti", "Al", "Al", "Al", "Al", "Al", "Al", "Al", "Al", "Al"], "positions_angstrom": [[17.404, -9.436, 13.77], [7.462, -4.41, 13.67], [15.902, -12.018, 13.75], [6.014, -6.996, 13.653], [17.391, -11.14, 13.453], [7.514, -6.123, 13.507], [15.939, -13.789, 13.436], [6.041, -8.733, 13.5], [13.886, -7.465, 13.177], [4.708, -1.881, 13.23], [12.319, -10.141, 13.196], [2.919, -4.404, 13.288], [9.027, -6.891, 13.132], [-0.218, -1.452, 12.978], [7.549, -9.495, 13.083], [-1.66, -4.094, 12.999], [10.431, -5.94, 12.784], [1.219, -0.548, 12.737], [9.037, -8.59, 12.89], [-0.253, -3.165, 12.727], [15.377, -10.038, 12.752], [5.639, -4.986, 12.569], [13.994, -12.667, 12.666], [4.318, -7.606, 12.466], [11.893, -6.677, 12.189], [2.629, -1.338, 12.219], [10.445, -9.307, 12.209], [1.122, -3.934, 12.117], [11.913, -8.372, 11.913], [2.544, -2.998, 11.775], [10.422, -10.973, 11.858], [1.101, -5.624, 11.815], [18.274, -9.995, 11.73], [8.614, -4.89, 11.738], [16.853, -12.608, 11.764], [7.188, -7.525, 11.785], [13.388, -9.124, 11.414], [3.982, -3.855, 11.407], [11.933, -11.735, 11.364], [2.521, -6.449, 11.277], [11.969, -13.46, 11.221], [2.516, -8.18, 11.166], [13.39, -10.823, 11.144], [3.956, -5.556, 11.094], [10.058, -7.369, 11.033], [0.676, -2.014, 10.972], [8.605, -9.965, 10.937], [-0.795, -4.641, 10.928], [13.419, -14.238, 10.688], [3.93, -8.987, 10.62], [14.857, -11.612, 10.686], [5.39, -6.369, 10.642], [16.308, -10.698, 10.44], [6.816, -5.455, 10.414], [14.864, -13.318, 10.454], [5.376, -8.081, 10.407], [12.947, -7.183, 10.119], [3.508, -1.885, 10.1], [11.506, -9.791, 10.111], [2.063, -4.499, 10.086], [17.764, -11.486, 9.926], [8.26, -6.269, 9.947], [16.32, -14.104, 9.926], [6.808, -8.889, 9.916], [9.689, -5.349, 9.632], [0.166, -0.081, 9.634], [8.257, -7.976, 9.683], [-1.269, -2.707, 9.658], [14.442, -9.664, 9.365], [4.921, -4.419, 9.365], [12.998, -12.286, 9.365], [3.477, -7.041, 9.365], [11.126, -6.128, 9.106], [1.605, -0.884, 9.106], [9.682, -8.75, 9.106], [0.16, -3.506, 9.106], [11.124, -7.836, 8.849], [1.603, -2.592, 8.849], [9.68, -10.458, 8.849], [0.159, -5.214, 8.849], [14.442, -14.789, 8.588], [4.921, -9.545, 8.588], [15.887, -12.167, 8.588], [6.365, -6.923, 8.588], [12.573, -8.635, 8.339], [3.052, -3.391, 8.339], [11.129, -11.257, 8.339], [1.608, -6.013, 8.339], [13.992, -7.708, 8.02], [4.47, -2.464, 8.02], [12.547, -10.33, 8.02], [3.026, -5.086, 8.02], [9.222, -6.787, 7.814], [-0.299, -1.543, 7.814], [7.778, -9.409, 7.814], [-1.743, -4.165, 7.814], [12.575, -13.761, 7.564], [3.054, -8.517, 7.564], [14.019, -11.139, 7.564], [4.498, -5.895, 7.564], [15.463, -10.225, 7.35], [5.941, -4.981, 7.35], [14.018, -12.847, 7.35], [4.497, -7.603, 7.35], [9.322, -11.965, 6.724], [-0.199, -6.721, 6.724], [10.766, -9.343, 6.724], [1.245, -4.099, 6.724], [16.907, -11.02, 6.796], [7.386, -5.776, 6.796], [15.463, -13.642, 6.796], [5.942, -8.398, 6.796], [15.446, -15.342, 6.53], [5.925, -10.098, 6.53], [16.891, -12.72, 6.53], [7.369, -7.475, 6.53], [13.624, -9.212, 6.093], [4.102, -3.968, 6.093], [12.179, -11.834, 6.093], [2.658, -6.59, 6.093], [7.426, -10.923, 6.08], [-2.095, -5.679, 6.08], [8.87, -8.301, 6.08], [-0.651, -3.057, 6.08], [10.258, -7.356, 5.984], [0.737, -2.112, 5.984], [8.814, -9.978, 5.984], [-0.707, -4.734, 5.984], [16.516, -9.098, 5.5], [6.995, -3.853, 5.5], [15.072, -11.72, 5.5], [5.551, -6.476, 5.5], [9.378, -10.615, 14.053], [6.277, -10.655, 14.949], [11.468, -11.068, 15.448], [14.093, -10.92, 15.163], [16.499, -15.822, 14.882], [13.858, -16.015, 15.516], [19.343, -15.574, 14.065], [22.197, -16.314, 15.324], [22.328, -21.243, 15.325], [7.466, -7.978, 15.134], [23.716, -18.67, 15.313], [10.153, -8.103, 15.094], [9.953, -13.547, 15.402], [15.367, -13.361, 15.464], [12.696, -13.564, 15.154], [18.098, -13.212, 14.953], [17.962, -18.707, 15.349], [20.725, -18.906, 15.392], [8.719, -7.088, 17.438], [25.008, -17.683, 17.555], [8.553, -12.279, 17.379], [11.291, -12.431, 17.632], [16.81, -12.451, 17.606], [14.012, -12.452, 17.541], [16.632, -17.586, 17.433], [19.395, -17.595, 17.434], [22.195, -17.785, 17.538], [7.271, -9.712, 17.454], [23.58, -20.301, 17.55], [9.991, -9.714, 17.411], [12.731, -9.811, 17.593], [15.383, -15.047, 17.578], [12.537, -15.04, 17.582], [18.125, -14.979, 17.287], [20.873, -15.062, 17.526], [20.729, -20.367, 17.573], [8.603, -8.789, 19.822], [24.887, -19.277, 19.822], [11.36, -8.789, 19.822], [11.23, -14.033, 19.822], [16.745, -14.033, 19.822], [13.987, -14.033, 19.822], [19.503, -14.033, 19.822], [19.372, -19.277, 19.822], [22.13, -19.277, 19.822], [7.158, -11.411, 19.822], [23.443, -21.899, 19.822], [9.916, -11.411, 19.822], [12.674, -11.411, 19.822], [15.301, -16.655, 19.822], [15.432, -11.411, 19.822], [18.058, -16.655, 19.822], [20.816, -16.655, 19.822], [23.574, -16.655, 19.822], [8.56, -10.486, 22.13], [5.803, -10.486, 22.13], [11.318, -10.486, 22.13], [14.076, -10.486, 22.13], [16.703, -15.73, 22.13], [13.945, -15.73, 22.13], [19.46, -15.73, 22.13], [22.218, -15.73, 22.13], [22.087, -20.974, 22.13], [7.247, -7.864, 22.13], [23.532, -18.352, 22.13], [10.005, -7.864, 22.13], [9.874, -13.108, 22.13], [15.389, -13.108, 22.13], [12.632, -13.108, 22.13], [18.147, -13.108, 22.13], [18.016, -18.352, 22.13], [20.774, -18.352, 22.13]]}, "structure_relaxed_by_DFT": {"cell_angstrom": [[-2.888, -5.244, 0.0], [19.042, -10.488, 0.0], [0.0, 0.0, 27.63]], "elements": ["B", "B", "B", "B", "B", "B", "B", "B", "Al", "Al", "Al", "Al", "B", "B", "B", "B", "B", "B", "B", "B", "Al", "Al", "Al", "Al", "B", "B", "B", "B", "B", "B", "B", "B", "Al", "Al", "Al", "Al", "B", "B", "B", "B", "B", "B", "B", "B", "Al", "Al", "Al", "Al", "B", "B", "B", "B", "B", "B", "B", "B", "Al", "Al", "Al", "Al", "B", "B", "B", "B", "B", "B", "B", "B", "Al", "Al", "Al", "Al", "B", "B", "B", "B", "B", "B", "B", "B", "Al", "Al", "Al", "Al", "B", "B", "B", "B", "B", "B", "B", "B", "Al", "Al", "Al", "Al", "B", "B", "B", "B", "B", "B", "B", "B", "Al", "Al", "Al", "Al", "B", "B", "B", "B", "B", "B", "B", "B", "Al", "Al", "Al", "Al", "B", "B", "B", "B", "B", "B", "B", "B", "Al", "Al", "Al", "Al", "Ti", "Ti", "Ti", "Ti", "Ti", "Ti", "Ti", "Ti", "Ti", "Al", "Al", "Al", "Al", "Al", "Al", "Al", "Al", "Al", "Ti", "Ti", "Ti", "Ti", "Ti", "Ti", "Ti", "Ti", "Ti", "Al", "Al", "Al", "Al", "Al", "Al", "Al", "Al", "Al", "Ti", "Ti", "Ti", "Ti", "Ti", "Ti", "Ti", "Ti", "Ti", "Al", "Al", "Al", "Al", "Al", "Al", "Al", "Al", "Al", "Ti", "Ti", "Ti", "Ti", "Ti", "Ti", "Ti", "Ti", "Ti", "Al", "Al", "Al", "Al", "Al", "Al", "Al", "Al", "Al"], "positions_angstrom": [[17.335, -9.418, 13.751], [7.458, -4.418, 13.688], [15.822, -11.997, 13.743], [5.998, -7.019, 13.732], [17.302, -11.104, 13.405], [7.497, -6.127, 13.515], [15.872, -13.763, 13.43], [6.018, -8.733, 13.517], [13.78, -7.499, 13.159], [4.428, -2.091, 13.137], [12.284, -10.15, 13.186], [2.83, -4.757, 13.096], [9.004, -6.894, 13.121], [-0.293, -1.453, 13.009], [7.518, -9.485, 13.044], [-1.735, -4.079, 12.959], [10.393, -5.923, 12.764], [1.137, -0.533, 12.721], [9.015, -8.594, 12.868], [-0.304, -3.159, 12.761], [15.316, -10.024, 12.75], [5.653, -4.966, 12.593], [13.887, -12.61, 12.708], [4.207, -7.565, 12.588], [11.875, -6.651, 12.212], [2.56, -1.306, 12.206], [10.44, -9.293, 12.215], [1.081, -3.91, 12.146], [11.903, -8.355, 11.932], [2.531, -2.994, 11.861], [10.424, -10.958, 11.891], [1.059, -5.601, 11.82], [18.249, -9.975, 11.73], [8.6, -4.887, 11.763], [16.8, -12.597, 11.762], [7.18, -7.526, 11.792], [13.369, -9.112, 11.395], [3.954, -3.809, 11.38], [11.919, -11.732, 11.369], [2.493, -6.417, 11.296], [11.953, -13.45, 11.215], [2.5, -8.155, 11.156], [13.378, -10.818, 11.166], [3.935, -5.527, 11.114], [10.057, -7.359, 11.018], [0.653, -2.01, 10.987], [8.607, -9.964, 10.963], [-0.827, -4.622, 10.943], [13.411, -14.236, 10.691], [3.921, -8.979, 10.64], [14.85, -11.611, 10.693], [5.377, -6.367, 10.694], [16.296, -10.693, 10.431], [6.801, -5.45, 10.425], [14.853, -13.319, 10.453], [5.361, -8.078, 10.436], [12.934, -7.162, 10.098], [3.463, -1.881, 10.077], [11.505, -9.775, 10.085], [2.02, -4.491, 10.052], [17.76, -11.487, 9.939], [8.248, -6.261, 9.946], [16.307, -14.105, 9.908], [6.795, -8.879, 9.915], [9.684, -5.345, 9.642], [0.16, -0.085, 9.633], [8.246, -7.969, 9.665], [-1.276, -2.711, 9.66], [14.442, -9.664, 9.365], [4.921, -4.419, 9.365], [12.998, -12.286, 9.365], [3.477, -7.041, 9.365], [11.126, -6.128, 9.106], [1.605, -0.884, 9.106], [9.682, -8.75, 9.106], [0.16, -3.506, 9.106], [11.124, -7.836, 8.849], [1.603, -2.592, 8.849], [9.68, -10.458, 8.849], [0.159, -5.214, 8.849], [14.442, -14.789, 8.588], [4.921, -9.545, 8.588], [15.887, -12.167, 8.588], [6.365, -6.923, 8.588], [12.573, -8.635, 8.339], [3.052, -3.391, 8.339], [11.129, -11.257, 8.339], [1.608, -6.013, 8.339], [13.992, -7.708, 8.02], [4.47, -2.464, 8.02], [12.547, -10.33, 8.02], [3.026, -5.086, 8.02], [9.222, -6.787, 7.814], [-0.299, -1.543, 7.814], [7.778, -9.409, 7.814], [-1.743, -4.165, 7.814], [12.575, -13.761, 7.564], [3.054, -8.517, 7.564], [14.019, -11.139, 7.564], [4.498, -5.895, 7.564], [15.463, -10.225, 7.35], [5.941, -4.981, 7.35], [14.018, -12.847, 7.35], [4.497, -7.603, 7.35], [9.322, -11.965, 6.724], [-0.199, -6.721, 6.724], [10.766, -9.343, 6.724], [1.245, -4.099, 6.724], [16.907, -11.02, 6.796], [7.386, -5.776, 6.796], [15.463, -13.642, 6.796], [5.942, -8.398, 6.796], [15.446, -15.342, 6.53], [5.925, -10.098, 6.53], [16.891, -12.72, 6.53], [7.369, -7.475, 6.53], [13.624, -9.212, 6.093], [4.102, -3.968, 6.093], [12.179, -11.834, 6.093], [2.658, -6.59, 6.093], [7.426, -10.923, 6.08], [-2.095, -5.679, 6.08], [8.87, -8.301, 6.08], [-0.651, -3.057, 6.08], [10.258, -7.356, 5.984], [0.737, -2.112, 5.984], [8.814, -9.978, 5.984], [-0.707, -4.734, 5.984], [16.516, -9.098, 5.5], [6.995, -3.853, 5.5], [15.072, -11.72, 5.5], [5.551, -6.476, 5.5], [9.208, -10.662, 14.224], [6.251, -10.705, 14.984], [11.452, -11.09, 15.468], [14.077, -10.926, 15.136], [16.484, -15.778, 14.887], [13.87, -16.058, 15.512], [19.215, -15.63, 14.116], [22.302, -16.394, 15.258], [22.373, -21.302, 15.37], [7.481, -8.078, 15.215], [23.745, -18.737, 15.37], [10.177, -8.154, 15.055], [9.95, -13.567, 15.421], [15.38, -13.335, 15.461], [12.708, -13.597, 15.166], [18.198, -13.263, 15.058], [18.043, -18.8, 15.242], [20.802, -18.925, 15.394], [8.732, -7.1, 17.456], [25.038, -17.74, 17.574], [8.551, -12.316, 17.366], [11.288, -12.473, 17.65], [16.848, -12.52, 17.586], [14.016, -12.476, 17.523], [16.687, -17.606, 17.395], [19.425, -17.662, 17.43], [22.227, -17.83, 17.523], [7.284, -9.783, 17.462], [23.604, -20.354, 17.565], [9.991, -9.767, 17.415], [12.735, -9.849, 17.581], [15.399, -15.072, 17.562], [12.554, -15.075, 17.578], [18.15, -15.059, 17.313], [20.899, -15.124, 17.464], [20.76, -20.417, 17.554], [8.615, -8.852, 19.802], [24.9, -19.34, 19.802], [11.373, -8.852, 19.802], [11.242, -14.096, 19.802], [16.757, -14.096, 19.802], [14.0, -14.096, 19.802], [19.515, -14.096, 19.802], [19.384, -19.34, 19.802], [22.142, -19.34, 19.802], [7.171, -11.474, 19.802], [23.455, -21.962, 19.802], [9.928, -11.474, 19.802], [12.686, -11.474, 19.802], [15.313, -16.718, 19.802], [15.444, -11.474, 19.802], [18.071, -16.718, 19.802], [20.828, -16.718, 19.802], [23.586, -16.718, 19.802], [8.573, -10.549, 22.11], [5.815, -10.549, 22.11], [11.33, -10.549, 22.11], [14.088, -10.549, 22.11], [16.715, -15.793, 22.11], [13.957, -15.793, 22.11], [19.473, -15.793, 22.11], [22.23, -15.793, 22.11], [22.1, -21.037, 22.11], [7.259, -7.926, 22.11], [23.544, -18.415, 22.11], [10.017, -7.926, 22.11], [9.886, -13.171, 22.11], [15.401, -13.171, 22.11], [12.644, -13.171, 22.11], [18.159, -13.171, 22.11], [18.028, -18.415, 22.11], [20.786, -18.415, 22.11]]}, "notes_on_the_results": {"warnings": ["The ceramic's top, from which the height is taken, is at its highest B, and 0.20 Å above the bare face's. Of the atoms in its outer 1 Å, 6 of 16 B have risen by 0.14 to 0.21 Å and 2 of 8 Al have sunk by 0.13 Å. The rest have kept their heights within 0.1 Å.", "By PET-MAD's energies of known phases, these two would react, by 0.46 eV an atom. This is their contact before any new phase has grown."]}, "run_times": ["search of a film's placings with PET-MAD (204 atoms): 243 s on 16 vCPUs (AMD EPYC).", "r²SCAN+rVV10 relaxation of a slab, 5 runs (72 to 204 atoms): 36 to 1,069 s each on 16 vCPUs (AMD EPYC, Intel Xeon)."]}